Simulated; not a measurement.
{"formula": "Cr6BC3", "space_group": "Amm2", "property": "magnetic ground state among collinear orders", "method": {"name": "r²SCAN", "program": "dft", "known_error": "On metals of V to Ni other than oxides and halides in our tests, it told rightly whether a magnet has a net moment or is an antiferromagnet in 82 of 96, made strong magnets' net moments 14% too large on average, and gave moments to 13 of 22 that have no magnetic order. Its competing phases and elements may have used any of our builds. Put on one zero, their energies agreed within 0.13 meV per atom in nine of ten, but about one magnetic run in fifty ended in another state."}, "notes": ["The moments are spins alone, and a site's is that within a sphere whose radius is about 0.4 of its atom's shortest bond.", "A label such as Cr1 counts that element's sites, in the structure's order.", "r²SCAN puts the magnetic metals Cr, Fe and Co too low in energy beside many of their compounds, so one that has been made can seem unstable, most of all where that element is among its competing phases.", "Plain r²SCAN's moments in the antiferromagnetic metals that we tested were about right where the measured ones are large, but 1 to 2 μB too high where those are about 2 μB or less. Plain r²SCAN also gives moments, small or large, to many metals that have no magnetic order."], "caution": "Some of these results are doubtful; see the notes after them.", "structure": {"cell": {"a": 7.039, "b": 2.846, "c": 9.208}, "sites": [["Cr", "2a", 0, 0, 0], ["Cr", "2b", 0.5, 0, 0.1888], ["Cr", "4c", 0.1847, 0, 0.7232], ["Cr", "4c", 0.3154, 0, 0.4433], ["B", "2a", 0, 0, 0.3393], ["C", "2b", 0.5, 0, 0.8299], ["C", "4c", 0.2587, 0, 0.085]], "relaxed_in": "r²SCAN", "starting_structure": "a calculated one from the Materials Project"}, "values": {"magnetic_order": "antiferromagnetic", "kind_of_order_is_decided_in_this_method": true, "net_moment_μB_per_formula_unit": 0.0, "site_moments_μB": {"Cr1": [1.18, -1.18], "Cr2": [0.71, -0.71], "Cr3": [1.08, -1.08], "Cr4": [1.12, -1.12], "B": [0.11, -0.11], "C1": [0.1, -0.1], "C2": [0.07, -0.07]}, "list_of_orders": [{"order": "the ground state's order (spins opposed in all of the Cr3–Cr4 pairs at 2.64 Å and none at 2.74 Å)", "energy_meV_per_magnetic_atom": -36}, {"order": "spins opposed in half of the Cr3–Cr4 pairs at 2.64 Å and none at 2.74 Å", "energy_meV_per_magnetic_atom": -2.2}, {"order": "spins opposed in all of the Cr3–Cr4 pairs at 2.64 Å and all at 2.74 Å", "energy_meV_per_magnetic_atom": 0}]}, "ground_state": {"method": "r²SCAN", "program": "dft", "energy_above_hull_meV_per_atom": 41}, "notes_on_the_results": {"notes": ["By their coarse meshes of k-points, the list's energies can be several meV off.", "Spins are parallel out to 2.60 Å, and opposed in all of the Cr3–Cr4 pairs at 2.64 Å and in all of the Cr2–Cr3 pairs at 2.66 Å. The spins form alternating (010) layers, 1.4 Å apart.", "This is the lowest state found from 54 collinear starts. The list's distances and energies, per Cr, are from rougher runs with fewer k-points, on one structure close to the final one. With the two compared states relaxed and with the full k-points, this state lies 41 meV per Cr below the state without moments."]}}